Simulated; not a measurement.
{"formula": "La4O4BrCl3", "space_group": "P4mm", "property": "band gap", "method": {"name": "HSE06, without phonons or spin–orbit coupling, but for the values that name the coupling", "program": "dft", "known_error": "In our tests on crystals other than halides to which it gave 4 to 6 eV, HSE06 missed 14 measured band gaps by 0.4 eV on average, nearly always too narrow, and 28 edges of absorption by as much, either way."}, "values": {"band_gap_eV": 5.55, "gap_type": "direct", "valence_top_at": "Γ", "conduction_bottom_at": "Γ", "least_direct_gap_eV": 5.55, "band_gap_with_spin_orbit_eV": 5.47}, "structure": {"cell": {"a": 4.124, "c": 14.239}, "sites": [["La", "1a", 0, 0, 0], ["La", "1a", 0, 0, 0.4871], ["La", "1b", 0.5, 0.5, 0.1696], ["La", "1b", 0.5, 0.5, 0.6571], ["O", "2c", 0.5, 0, 0.0855], ["O", "2c", 0.5, 0, 0.5727], ["Br", "1a", 0, 0, 0.7639], ["Cl", "1a", 0, 0, 0.2656], ["Cl", "1b", 0.5, 0.5, 0.3938], ["Cl", "1b", 0.5, 0.5, 0.9049]], "relaxed_in": "r²SCAN", "starting_structure": "a calculated one from the Materials Project"}, "ground_state": {"method": "r²SCAN", "program": "dft", "energy_above_hull_meV_per_atom": 3, "band_gap_eV": 4.46, "magnetic_order": "none"}, "notes_on_the_results": {"notes": ["The gap with spin–orbit coupling is HSE06's, less the 0.08 eV that the coupling takes from the gap in r²SCAN on this structure."]}, "run_times": {"this_property": ["HSE06 single point with band energies (12 atoms, 36 k-points, bands at 3 k-points): 21 s on 16 vCPUs (Intel Xeon).", "r²SCAN+SOC single point with band energies (12 atoms, 36 k-points, with a search for the band edges over many further k-points): 71 s on 16 vCPUs (Intel Xeon).", "Together these used 25 vCPU-minutes.", "Of these, the runs added for a study of the band edges with spin–orbit coupling (methods run: r²SCAN+SOC) used 19 vCPU-minutes.", "A calculation may also rest on runs that weren't added for it."]}}